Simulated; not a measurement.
{"formula": "K2Be(SeO4)2·2H2O", "space_group": "P2_1/c", "property": "band gap under pressure", "method": {"name": "r²SCAN, from cells of slightly less and more volume with the shape and atoms relaxed, at 0 K", "program": "dft", "known_error": "In our tests of r²SCAN on nine mostly stiff crystals without moments, the gap's dE/d ln V was on average 1.0 eV from the measured one and its dE/dP 7 meV per GPa, though a soft crystal's error per GPa can be many times that."}, "notes": ["The remaining notes are on the crystal's structure and ground state.", "The gap in r²SCAN is typically 20 to 30% too narrow, by our tests."], "caution": "Some of these results are doubtful; see the notes after them.", "structure": {"cell": {"a": 11.452, "b": 11.88, "c": 7.464, "beta": 96.27}, "sites": [["K", "4e", 0.0929, 0.2429, 0.4782], ["K", "4e", 0.3876, 0.099, 0.8313], ["Be", "4e", 0.2338, 0.5864, 0.9122], ["H", "4e", 0.0998, 0.5118, 0.6999], ["H", "4e", 0.1943, 0.5824, 0.6008], ["H", "4e", 0.2915, 0.7291, 0.3917], ["H", "4e", 0.4027, 0.6889, 0.955], ["Se", "4e", 0.1233, 0.5518, 0.2479], ["Se", "4e", 0.3698, 0.1119, 0.3397], ["O", "4e", 0.0028, 0.0962, 0.193], ["O", "4e", 0.1291, 0.0848, 0.7415], ["O", "4e", 0.1326, 0.6099, 0.0465], ["O", "4e", 0.1581, 0.5736, 0.7145], ["O", "4e", 0.234, 0.5976, 0.3901], ["O", "4e", 0.2634, 0.1913, 0.2458], ["O", "4e", 0.3117, 0.0208, 0.4793], ["O", "4e", 0.3204, 0.6928, 0.8969], ["O", "4e", 0.4347, 0.0423, 0.1914], ["O", "4e", 0.4584, 0.1904, 0.4754]], "relaxed_in": "r²SCAN", "starting_structure": "a calculated one from the Materials Project"}, "values": {"gap_slope_with_pressure_meV_per_GPa": null, "gap_slope_with_log_volume_eV": null, "least_direct_gap_slope_with_log_volume_eV": -1.03, "hydrostatic_bulk_modulus_GPa": 25.9}, "ground_state": {"method": "r²SCAN", "program": "dft", "energy_above_hull_meV_per_atom": 0, "band_gap_eV": 4.71, "magnetic_order": "none"}, "notes_on_the_results": {"notes": ["With 2% less and more volume (steps of 0.02 in ln V), and the shape and atoms relaxed, the pressure changes by +0.54 and −0.50 GPa, which is a bulk modulus of 25.9 GPa. Each 1% of volume changes a by 0.39%, b by 0.25% and c by 0.34%, and the angles too.", "The r²SCAN gap changes by +15 meV when squeezed and by −24 meV when stretched. Those make no single slope, as the top of the valence bands moves to another k-point when squeezed. The squeezed side alone gives a dE/d ln V of −0.77 eV and the stretched side −1.18, and neither counts as a result.", "The least direct gap changes by +18 meV when squeezed and by −24 meV when stretched, so its dE/d ln V is −1.03 eV and its dE/dP is 39.9 meV per GPa."]}, "run_times": {"this_property": ["r²SCAN relaxation in a fixed cell, 7 runs (76 atoms, 40 k-points): from 60 s (5 steps) to 4.3 min (6 steps) on 16 vCPUs (Intel Xeon), summing to 14 min.", "r²SCAN single point with band energies, 3 runs (76 atoms, 12 k-points, bands at 22 k-points): 29 to 75 s each on 16 vCPUs (Intel Xeon), summing to 2.5 min.", "Together these used 4.3 vCPU-hours."]}}